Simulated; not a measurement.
{"formula": "Zr10Ge7", "space_group": "P-31m", "property": "phonon-limited electrical resistivity", "method": {"name": "Harmonic phonons and their coupling to the electrons by linear response in r²SCAN, without spin–orbit coupling, and then the Boltzmann equation, whose result our own script scales to the converged plasma energy", "program": "dft", "known_error": "In our tests it gave 0.35 to 1.6 times the measured resistivities of 37 compounds, and typically 0.85 times."}, "notes": ["The mesh of phonons stands for a supercell 11 Å wide. The electrons' smearing of 0.4 eV, with which the phonons were calculated, can hide a weak charge-density wave. For the sums over the Fermi surface, the phonons and their coupling were interpolated onto a much denser mesh.", "The resistivity that is given without an axis is the inverse of the conductivity's mean over directions, the mean free path is a mean too, and the plasma energy a root mean square.", "In our tests on 20 superconductors, λ in r²SCAN was typically 1.5 times the value inferred from experiment."], "caution": "Some of these results are doubtful; see the notes after them.", "values": {"resistivity_300K_microohm_cm": 64, "resistivity_by_axis_300K_microohm_cm": {"a": 120, "c": 34}, "resistivity_rise_300K_percent_per_K": 0.36, "resistivity_77K_microohm_cm": 9.7, "resistivity_of_8nm_wire_along_best_of_three_axes_300K_microohm_cm": 41, "current_weighted_mean_free_path_300K_nm": 4.5, "drude_lifetime_300K_fs": 12, "electronic_thermal_conductivity_by_wiedemann_franz_300K_W_per_m_K": 11, "plasma_energy_eV": 2.5, "plasma_energy_by_axis_eV": {"a": 1.8, "c": 3.5}, "root_mean_square_fermi_speed_1e6_m_per_s": 0.32, "states_of_both_spins_at_fermi_level_per_eV_per_atom": 0.46, "electron_phonon_coupling_lambda": 0.33, "transport_electron_phonon_coupling": 0.35, "phonon_energy_below_which_half_of_the_transport_coupling_lies_meV": 17, "phonon_energy_below_which_half_of_the_resistivity_at_77K_lies_meV": 15}, "structure": {"cell": {"a": 8.195, "c": 5.718}, "sites": [["Zr", "2c", "1/3", "2/3", 0], ["Zr", "2d", "1/3", "2/3", 0.5], ["Zr", "6k", 0.2638, 0, 0.2598], ["Ge", "1a", 0, 0, 0], ["Ge", "6k", 0.3886, 0, 0.7521]], "relaxed_in": "r²SCAN", "starting_structure": "a guess, made by putting other elements into another crystal's structure, and relaxing or resizing it with learned potentials"}, "ground_state": {"method": "r²SCAN", "program": "dft", "energy_above_hull_meV_per_atom": 19, "magnetic_order": "none"}, "notes_on_the_results": {"notes": ["In μΩ cm, the resistivity is 1207 times the transport coupling, λ_tr, over the square of the plasma energy in eV, times 0.96 for how fully 300 K excites the phonons, and times 0.99 for the rest: the current favours the states that scatter least, and the bands change within kT of the Fermi level. The rise with temperature and the value at 77 K are by Ziman's formula, which at 77 K lay 10 to 80% above the full Boltzmann equation in our tests.", "The wire is a square one along c, the best of three directions at right angles, whose walls scatter every electron diffusely. Wires in other directions may differ: in our two tests on cubic metals, they gave up to 7% more in NiAl, and about twice as much in ReO₃.", "The mean free path isn't scaled to the converged plasma energy, and its convergence with the mesh for the Fermi surface wasn't checked. With an eighth of the points on the mesh for the Fermi surface, the resistivity comes out within 1%, and the wire's differs by 1%. The full mesh's density of states is within 3% of the converged one. The phonons' own mesh wasn't refined."]}, "run_times": {"this_property": ["r²SCAN single point (17 atoms, 36 k-points): 15 s on 4 vCPUs (Intel Xeon).", "r²SCAN single point (17 atoms, 324 k-points): 18 s on 16 vCPUs (Intel Xeon).", "r²SCAN relaxation (17 atoms, 175 k-points, 4 steps): 18 s on 16 vCPUs (Intel Xeon).", "r²SCAN DFPT electron–phonon coupling with its ground state, Boltzmann resistivity and Eliashberg equations (17 atoms, 6×6×6 k-mesh, 2×2×2 q-mesh, 14×14×14 fine k- and q-mesh): 35 min on 60 vCPUs (Intel Xeon).", "Together these used 35 vCPU-hours."]}}